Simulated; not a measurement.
{"formula": "Ba2Au7Bi", "space_group": "P-4m2", "property": "plasma frequency and Fermi velocity", "method": {"name": "r²SCAN", "program": "The DFT code and BoltzTraP2 26.3.1", "known_error": "In our tests on 28 metals, its plasma frequencies missed the measured ones by 13% in the median and were mostly too high, most of all in the magnets Fe and FeSn, at 1.7 and 2.6 times the measured."}, "notes": ["BoltzTraP2 interpolated the bands from 528 irreducible k-points. The sums over the Fermi surface are at 300 K, without spin–orbit coupling. The plasma frequency is Drude's, unscreened. All electrons are taken to have one mean free path λ, which isn't calculated. Correlations that make electrons heavier are left out."], "values": {"plasma_frequency_eV": 3.82, "rms_fermi_velocity_1e5_m_per_s": 7.12, "resistivity_times_mean_free_path_1e-16_ohm_m2": 24.8, "lowest_plasma_frequency_eV": 2.31, "highest_plasma_frequency_eV": 4.39, "resistivity_times_mean_free_path_along_best_axis_1e-16_ohm_m2": 19.1, "resistivity_times_mean_free_path_along_worst_axis_1e-16_ohm_m2": 61.1}, "structure": {"cell": {"a": 4.533, "c": 12.292}, "sites": [["Ba", "2g", 0, 0.5, 0.234], ["Au", "1a", 0, 0, 0], ["Au", "1b", 0.5, 0.5, 0], ["Au", "1c", 0.5, 0.5, 0.5], ["Au", "2g", 0, 0.5, 0.6496], ["Au", "2g", 0, 0.5, 0.8664], ["Bi", "1d", 0, 0, 0.5]], "relaxed_in": "r²SCAN", "starting_structure": "a calculated one from the Alexandria database"}, "ground_state": {"method": "r²SCAN", "program": "dft", "energy_above_hull_meV_per_atom": 61, "magnetic_order": "none"}, "notes_on_the_results": {"notes": ["The plasma frequency is 4.39 eV in the ab plane and 2.31 along c, with a root mean square of 3.82. On their own k-mesh, these sums have 0.28 states per eV and atom at the Fermi level.", "The resistivity times λ is 19.1 × 10⁻¹⁶ Ω m² in the ab plane and 61.1 along c, with a harmonic mean of 24.8."]}, "run_times": {"this_property": ["r²SCAN single point with band energies (10 atoms, 196 k-points, bands at 42 k-points): 32 s on 4 vCPUs (AMD EPYC).", "r²SCAN single point with band energies, 6 runs (10 atoms, 196 k-points): from 16 s (bands at 93 k-points) to 61 s (bands at 320 k-points) on 16 vCPUs (AMD EPYC), summing to 4.0 min.", "BoltzTraP2, band interpolation and Boltzmann transport, 4 runs (10 atoms, 7 bands): from 6 s (42 irreducible k-points) to 8 s (528 irreducible k-points) on 4 vCPUs (AMD EPYC), summing to 27 s.", "Together these used 68 vCPU-minutes."]}}